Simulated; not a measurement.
{"formula": "Rb2SbOF5", "space_group": "I4mm", "property": "relaxed structure and formation energy", "method": {"name": "r²SCAN", "program": "dft", "known_error": "On oxides and halides in our tests, it missed measured formation enthalpies by 0.07 eV per atom and volumes by 1% on average. Its competing phases and elements may have used any of our builds. Put on one zero, their energies agreed within 0.13 meV per atom in nine of ten, but about one magnetic run in fifty ended in another state."}, "notes": ["The values with spin–orbit coupling rest on a further run, with no atom moved. All the others leave it out.", "The hull is built from a list of measured and predicted phases of these elements, in the same method. Most of those were relaxed by a learned potential and then loosely by DFT, which in a few left the potential's cell as it was.", "A label such as F1 counts that element's sites, in the structure's order.", "The formation energy is relative to bcc Rb, rhombohedral Sb, O₂ molecules and F₂ molecules.", "Our list of phases has no other structure of this formula, so none was compared.", "The gap of a halide in r²SCAN is typically 25 to 35% too narrow, by our tests."], "values": {"formation_energy_eV_per_atom": -2.625, "energy_above_hull_meV_per_atom": 27, "cohesive_energy_eV_per_atom": 3.88, "band_gap_eV": 3.99, "gap_is_direct": true, "least_direct_gap_eV": 3.99, "density_g_per_cm3": 3.94, "volume_Å3_per_atom": 18.88, "magnetic_order": "none", "formation_energy_with_spin_orbit_eV_per_atom": -2.62, "band_gap_with_spin_orbit_eV": 3.99, "least_direct_gap_with_spin_orbit_eV": 3.99, "dimensions_of_bonding": 3, "is_polar": true, "nearest_neighbours_Å": {"Sb–O": 1.84, "Sb–F": 1.95, "Rb–F": 3.03}, "neighbours": {"Rb": "10 F (6 at 3.03 and 4 at 3.34 Å) and 2 O at 3.04 Å [distorted RbF₁₀O₂ cuboctahedron]", "Sb": "1 O at 1.84 Å and 5 F (4 at 1.95 and 1 at 1.96 Å) [SbOF₅ octahedron, angles 83 to 97°]", "O": "1 Sb at 1.84 Å and 4 Rb at 3.04 Å", "F1": "1 Sb at 1.96 Å and 4 Rb at 3.03 Å", "F2": "1 Sb at 1.95 Å and 4 Rb (2 at 3.03 and 2 at 3.34 Å)"}, "shortest_distances_of_other_pairs_Å": {"Rb–Sb": 3.79}, "lowest_mixture_of_other_formulas": [{"formula": "RbSbOF4", "space_group": "P-1", "share_of_atoms": 0.778, "formation_energy_eV_per_atom": -2.589, "structure_is_from": "our own calculations"}, {"formula": "RbF", "space_group": "Fm-3m", "share_of_atoms": 0.222, "formation_energy_eV_per_atom": -2.87, "structure_is_from": "the Materials Project"}], "energy_above_that_mixture_meV_per_atom": 27}, "structure": {"cell": {"a": 5.994, "c": 9.459}, "sites": [["Rb", "4b", 0, 0.5, 0], ["Sb", "2a", 0, 0, 0.2458], ["O", "2a", 0, 0, 0.0517], ["F", "2a", 0, 0, 0.4529], ["F", "8c", 0.2276, 0.2276, 0.2716]], "relaxed_in": "r²SCAN", "before_relaxation": {"source": "a guess, made by putting other elements into a known structure and scaling its cell", "space_group": "I4mm", "cell": {"a": 6.117, "c": 9.19}, "sites": [["Rb", "4b", 0, 0.5, 0], ["Sb", "2a", 0, 0, 0.2359], ["O", "2a", 0, 0, 0.0595], ["F", "2a", 0, 0, 0.43], ["F", "8c", 0.2038, 0.2038, 0.2587]]}}, "notes_on_the_results": {"notes": ["DFT reaches this structure both by itself and after a learned potential has taken the relaxation's first steps. No distortion of lower symmetry was looked for, except any that an order of spins or orbitals brings, so the crystal may be unstable against one.", "No moments survive from a start with parallel spins.", "The band gap is direct, at Γ."]}, "run_times": {"relaxation_and_ground_state": ["The learned potential PET-MAD, first guess at the structure, which DFT may not use (9 atoms): 11 s on 4 vCPUs (AMD EPYC).", "r²SCAN single point, 4 runs (9 atoms): from 7 s to 14 s (both of those: 75 k-points, spin-polarised) on 4 vCPUs, summing to 37 s.", "r²SCAN relaxation, 2 runs (9 atoms, 75 k-points, 7 steps): 10 to 20 s each on 4 vCPUs.", "r²SCAN single point with band energies, 2 runs (9 atoms, 75 k-points): 10 s (bands at 4 k-points) and 21 s (bands at 59 k-points) on 4 vCPUs (Intel Xeon).", "r²SCAN+SOC single point with band energies (9 atoms, 75 k-points, bands at 8 k-points): 16 s on 4 vCPUs (AMD EPYC).", "Together these used 8.3 vCPU-minutes."]}}